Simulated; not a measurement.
{"formula": "ZnGaAlTe3Se", "space_group": "P1", "property": "dielectric response", "method": {"name": "r²SCAN perturbation theory for the field, and r²SCAN+rVV10 finite displacements for the vibrations, at 0 K", "program": "dft", "known_error": "In our tests against measurements, in r²SCAN, electronic permittivities of main-group and closed-shell compounds were typically 4% too high (65 crystals), and static ones under 20 were 4% off (85, mostly measured at room temperature)."}, "notes": ["The indices and the reflectance, at normal incidence, hold well below the gap and above the vibrations, and the polarisability is by Clausius and Mossotti's relation. A single permittivity is a mean over directions, and the single index and the reflectance follow from the mean electronic permittivity. The principal indices are listed lowest first, and the birefringence is their spread.", "Tensors have x along a and y in the plane of a and b, and a Born tensor is that of the atom at its site's listed position, with a row for each direction of the field. An element's sites are numbered in the structure's order.", "The listed frequencies are harmonic, at Γ and transverse, with each degenerate set given once. Stability away from Γ wasn't calculated.", "The static permittivity is for a cell that keeps its shape, so it leaves out any part from a piezoelectric strain.", "The values leave out spin–orbit coupling.", "The remaining notes are on the crystal's structure and ground state.", "The gap in r²SCAN+rVV10 is typically 20 to 30% too narrow, by our tests.", "With spin–orbit coupling a gap in r²SCAN+rVV10 is usually too narrow, so it needn't be nearer the real one than the gap without."], "values": {"static_permittivity": 10.3, "electronic_permittivity": 7.74, "ionic_permittivity": 2.57, "refractive_index": 2.78, "principal_refractive_indices": [2.731, 2.804, 2.81], "birefringence": 0.079, "reflectance_below_the_gap": 0.222, "electronic_polarisability_Å3_per_formula_unit": 33.1, "static_permittivity_tensor": [[10.2, 0.1, 0], [0.1, 10.1, 0.1], [0, 0.1, 10.6]], "electronic_permittivity_tensor": [[7.72, 0.16, -0.11], [0.16, 7.68, 0.13], [-0.11, 0.13, 7.82]], "born_charges_e": [{"site": "Zn", "mean": 2.05, "tensor": [[2.11, -0.36, 0.01], [0.35, 2.18, 0.04], [-0.01, -0.05, 1.86]]}, {"site": "Ga", "mean": 2.57, "tensor": [[2.39, -0.04, -0.01], [0.05, 2.38, 0], [0.01, -0.01, 2.93]]}, {"site": "Al", "mean": 2.43, "tensor": [[2.52, 0.65, -0.03], [-0.66, 2.43, 0.01], [0.08, -0.01, 2.34]]}, {"site": "Te1", "mean": -1.62, "tensor": [[-1.73, -0.49, -0.37], [-0.37, -1.53, 0.21], [-0.38, 0.35, -1.62]]}, {"site": "Te2", "mean": -1.62, "tensor": [[-1.54, 0.34, -0.51], [0.47, -1.69, -0.5], [-0.32, -0.28, -1.62]]}, {"site": "Te3", "mean": -1.65, "tensor": [[-1.55, 0.35, 0.34], [0.47, -1.75, 0.61], [0.16, 0.34, -1.67]]}, {"site": "Se", "mean": -2.15, "tensor": [[-2.21, -0.46, 0.59], [-0.32, -2.03, -0.37], [0.47, -0.35, -2.22]]}], "infrared_active_frequencies_cm-1": [65, 68, 85, 88, 93, 102, 116, 146, 161, 170, 174, 192, 197, 213, 224, 303, 311, 342], "permittivity_that_each_adds": [0.03, 0.07, 0.0, 0.0, 0.01, 0.2, 0.04, 0.02, 0.0, 0.28, 0.25, 0.47, 0.03, 0.22, 0.24, 0.25, 0.24, 0.19], "other_optical_frequencies_cm-1": [], "highest_polar_longitudinal_frequency_cm-1": 356}, "structure": {"cell": {"a": 5.88, "b": 5.888, "c": 7.097, "alpha": 114.34, "beta": 113.47, "gamma": 90.9}, "sites": [["Zn", "1a", 0, 0, 0], ["Ga", "1a", 0.7545, 0.2795, 0.5137], ["Al", "1a", 0.5208, 0.5218, 0.9972], ["Te", "1a", 0.1401, 0.1224, 0.7361], ["Te", "1a", 0.3795, 0.8783, 0.2717], ["Te", "1a", 0.9107, 0.4169, 0.2707], ["Se", "1a", 0.6247, 0.6392, 0.7482]], "relaxed_in": "r²SCAN+rVV10", "starting_structure": "a calculated one from the Open Quantum Materials Database"}, "ground_state": {"method": "r²SCAN+rVV10", "program": "dft", "energy_above_hull_meV_per_atom": 27, "magnetic_order": "none"}, "notes_on_the_results": {"notes": ["Of the 2.57 that the ions add to the mean permittivity, 0.47 comes from the vibration at 192 cm⁻¹ (kinetic energy 49% Ga, 30% Te and 12% Se), 0.28 from that at 170 cm⁻¹ (62% Zn and 32% Te) and 0.25 from that at 303 cm⁻¹ (87% Al and 10% Te). The lowest vibration that adds 0.1 or more is at 102 cm⁻¹ (72% Te and 19% Ga), and adds 0.20. The polar vibrations' mean frequency, weighted by what each adds and taken over inverse squares, is 168 cm⁻¹. That leaves out those under 68 cm⁻¹, which together add only 0.03.", "The lowest optical vibration's kinetic energy is 60% Te and 22% Zn, and the highest one's 84% Al and 11% Se."]}, "run_times": {"this_property": ["r²SCAN+rVV10 finite-difference Γ-point phonons with their ground state (7 atoms, 96 k-points): 2.1 min on 16 vCPUs (AMD EPYC).", "r²SCAN DFPT permittivity and Born charges with their ground state (7 atoms, 96 k-points, 180-point k-mesh for the density and further k-points of its own for the field's response): 63 s on 16 vCPUs (AMD EPYC).", "Together these used 51 vCPU-minutes."]}}